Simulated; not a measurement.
{"formula": "V6PdAs", "space_group": "Pm-3", "property": "relaxed structure and formation energy", "method": {"name": "r²SCAN", "program": "dft", "known_error": "On magnetic metals in our tests, it missed measured formation enthalpies by 0.08 eV per atom and volumes by 2% on average. Its competing phases and elements may have used any of our builds. Put on one zero, their energies agreed within 0.13 meV per atom in nine of ten, but about one magnetic run in fifty ended in another state."}, "notes": ["A learned potential took the relaxation's first steps, and DFT finished it. No distortion of lower symmetry was looked for, except any that an order of spins or orbitals brings, so the crystal may be unstable against one.", "The hull is built from a list of measured and predicted phases of these elements, in the same method. Most of those were relaxed by a learned potential and then loosely by DFT, which in a few left the potential's cell as it was.", "In our tests the cohesive energies of 22 transition metals missed by 0.4 eV per atom on average, and a compound carries its elements' errors in proportion.", "The states at the Fermi level are averaged over about 0.1 eV.", "The formation energy is relative to bcc V, fcc Pd (ferromagnetic in r²SCAN, unlike the real metal; the moments lower that metal by about 10 meV per Pd atom) and black As (not its usual form).", "Our list of phases has no other structure of this formula, so none was compared."], "caution": "Some of these results are doubtful; see the notes after them.", "structure": {"cell": {"a": 4.757}, "sites": [["V", "6f", 0.2523, 0, 0.5], ["Pd", "1a", 0, 0, 0], ["As", "1b", 0.5, 0.5, 0.5]], "relaxed_in": "r²SCAN", "before_relaxation": {"source": "a calculated one, made by putting other elements into a structure from the Materials Project or the Crystallography Open Database and relaxing it with the learned potential PET-OMat", "space_group": "Pm-3", "cell": {"a": 4.776}, "sites": [["V", "6f", 0.2535, 0, 0.5], ["Pd", "1a", 0, 0, 0], ["As", "1b", 0.5, 0.5, 0.5]]}}, "values": {"formation_energy_eV_per_atom": -0.29, "energy_above_hull_meV_per_atom": 54, "cohesive_energy_eV_per_atom": 4.67, "band_gap_eV": 0.0, "states_at_fermi_level_per_eV_per_atom": 0.92, "unenhanced_sommerfeld_coefficient_mJ_per_K2_per_mol_of_atoms": 2.16, "density_g_per_cm3": 7.51, "volume_Å3_per_atom": 13.46, "magnetic_order": "ferromagnetic", "kind_of_order_is_decided_in_this_method": true, "net_moment_μB_per_formula_unit": 2.9, "dimensions_of_bonding": 3, "is_polar": false, "nearest_neighbours_Å": {"V–V": 2.36, "V–As": 2.65, "V–Pd": 2.66}, "neighbours": {"V": "10 V (1 at 2.36, 1 at 2.40 and 8 at 2.91 Å), 2 As at 2.65 Å and 2 Pd at 2.66 Å", "Pd": "12 V at 2.66 Å [icosahedron]", "As": "12 V at 2.65 Å [AsV₁₂ icosahedron]"}, "lowest_mixture_of_other_formulas": [{"formula": "V3As", "space_group": "Pm-3n", "share_of_atoms": 0.5, "formation_energy_eV_per_atom": -0.527, "structure_is_from": "the Materials Project"}, {"formula": "V5Pd", "space_group": "C2/m", "share_of_atoms": 0.321, "formation_energy_eV_per_atom": -0.126, "structure_is_by_analogy": true}, {"formula": "V3Pd2", "space_group": "I4/mmm", "share_of_atoms": 0.179, "formation_energy_eV_per_atom": -0.228, "structure_is_from": "OQMD"}], "energy_above_that_mixture_meV_per_atom": 54}, "notes_on_the_results": {"notes": ["DFT often gives a metal weak moments that the real one lacks, so this one's may not be real."]}, "run_times": {"relaxation_and_ground_state": ["The learned potential PET-OMat, first guess at the structure, which DFT may not use (8 atoms): 13 s on 4 vCPUs (AMD EPYC).", "r²SCAN single point, 8 runs (8 atoms): from 9 s (432 k-points, light settings) to 67 s (432 k-points, spin-polarised, light settings) on 4 vCPUs (AMD EPYC), summing to 3.0 min.", "r²SCAN single point, 2 runs (16 atoms, 6×6×6 k-mesh, spin-polarised, light settings): 12 to 13 s each on 16 vCPUs (AMD EPYC).", "r²SCAN relaxation, 3 runs (8 atoms, 432 k-points, spin-polarised): from 11 s (4 steps) to 27 s (7 steps) on 16 vCPUs (AMD EPYC), summing to 55 s.", "r²SCAN single point with band energies (8 atoms, 864 k-points, bands at 121 k-points, spin-polarised): 12 s on 16 vCPUs (AMD EPYC).", "Together these used 38 vCPU-minutes."]}}